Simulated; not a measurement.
{"formula": "KI", "space_group": "Fm-3m", "property": "electronic permittivity and Born charges", "method": {"name": "HSE06 perturbation theory, with the ions held, on the structure from r²SCAN+rVV10", "program": "dft", "known_error": "In our tests of HSE06 on 19 crystals without moments, the electronic permittivity was typically 2% from the measured one, and at worst 35% too low."}, "notes": ["The indices and the reflectance, at normal incidence, hold well below the gap and above the vibrations, and the polarisability is by Clausius and Mossotti's relation.", "The structure's stability wasn't tested in HSE06.", "The values leave out spin–orbit coupling.", "The remaining notes are on the crystal's structure and ground state.", "The gap of a halide in r²SCAN+rVV10 is typically 25 to 35% too narrow, by our tests.", "With spin–orbit coupling a gap in r²SCAN+rVV10 is usually too narrow, so it needn't be nearer the real one than the gap without."], "caution": "The crystal's structure or ground state is in some doubt; see the notes after the results.", "structure": {"cell": {"a": 7.005}, "sites": [["K", "4a", 0, 0, 0], ["I", "4b", 0.5, 0.5, 0.5]], "relaxed_in": "r²SCAN+rVV10", "starting_structure": "a measured one from the Crystallography Open Database"}, "values": {"electronic_permittivity": 2.76, "refractive_index": 1.66, "principal_refractive_indices": [1.661, 1.661, 1.661], "birefringence": 0.0, "reflectance_below_the_gap": 0.062, "electronic_polarisability_Å3_per_formula_unit": 7.58, "electronic_permittivity_tensor": [[2.76, 0, 0], [0, 2.76, 0], [0, 0, 2.76]], "born_charges_e": [{"site": "K", "mean": 1.13}, {"site": "I", "mean": -1.13}]}, "measured": ["The measured electronic permittivity is 2.62 (quoted by Onishi and Fu, arXiv:2406.06783, 2024).", "The measured refractive index is 1.631, for light of 1,770 nm, at 311 K (quoted by Durvasula and Murarka, GACIAC HB-84-01, 1984).", "An index that is measured with visible or near-infrared light lies above its long-wavelength limit, and the more so the nearer the light is to the gap.", "Measured: electronic permittivity 2.69 (NaCl type).", "Measured: electronic permittivity 2.7 (cubic).", "Measured: electronic permittivity 2.69 (NaCl structure, square of refractive index).", "Measured: refractive index 1.6666 (B1, at 589 nm).", "Measured: refractive index 1.677 (cubic, at 589 nm, 298 K).", "Measured: refractive index 1.6664 (cubic, at 589 nm)."], "ground_state": {"method": "r²SCAN+rVV10", "program": "dft", "energy_above_hull_meV_per_atom": 0, "magnetic_order": "none"}, "notes_on_the_results": {"notes": ["The remaining notes are on the crystal's structure and ground state.", "Only estimates put some other structures of this formula higher, so one may still be lower. They rest partly on a stored DFT result in the DFT code's r²SCAN, shifted by a fit to the scale of the DFT code's r²SCAN+rVV10, and partly on structures that a learned potential relaxed, and DFT didn't."]}, "run_times": {"this_property": ["HSE06 single point (2 atoms, 3×3×3 k-mesh): 4 s on 16 vCPUs (AMD EPYC).", "HSE06 DFPT permittivity and Born charges with their ground state (2 atoms, 3×3×3 k-mesh, 4×4×4 k-mesh for the field's response in a reduced basis, 8×8×8 k-mesh for the sum of the electric susceptibility, 3×3×3 k-mesh for the exact exchange in that response): 51 s on 16 vCPUs (AMD EPYC).", "Together these used 15 vCPU-minutes."]}}